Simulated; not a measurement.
{"formula": "CoNi", "space_group": "P4/mmm", "property": "phonon spectrum", "method": {"name": "harmonic phonons by finite displacements in r²SCAN", "program": "The DFT code for the forces and phonopy 4.13 for the interpolation, with our own scripts for the force constants and sums", "known_error": "In our tests on crystals that r²SCAN makes magnetic metals, the highest optical frequency at Γ, without any longitudinal shift, was typically 4% from the measured one and at worst 19% (12 crystals), but it gave a stable ferromagnet (hcp Co) a large imaginary mode in two programs."}, "notes": ["The force constants are from frozen waves at 15 distinct wavevectors, on a superlattice that is at least 12 Å across.", "The electrons are smeared by 0.15 eV, which weakens any anomaly that comes from the Fermi surface.", "The sums over the modes are given whether or not the crystal survives to each temperature, and leave out anharmonicity, thermal expansion, the electrons' part and the spins' part.", "The k-points can move a metal's low modes far: in our tests a denser mesh raised one by half in one metal, and made a large imaginary one real in another.", "An instability that the Fermi surface causes between the calculated wavevectors could be missed, as could a weak one to a uniform strain.", "The Debye temperature is that of a Debye spectrum with the same mean frequency, and can lie far from the usual one, which rests on the sound waves.", "The dispersion's lines are in the reciprocal axes of the conventional cell, and run from Γ up to the wave that doubles the primitive cell. A point with * is interpolated, which is least sure for the lowest branches, and can make a real mode imaginary.", "The remaining notes are on the crystal's structure and ground state.", "r²SCAN puts the magnetic metals Cr, Fe and Co too low in energy beside many of their compounds, so one that has been made can seem unstable, most of all where that element is among its competing phases.", "r²SCAN can give a metal moments that are too large, or that the real one lacks, and can choose the wrong order."], "structure": {"cell": {"a": 2.43, "c": 3.602}, "sites": [["Co", "1a", 0, 0, 0], ["Ni", "1d", 0.5, 0.5, 0.5]], "relaxed_in": "r²SCAN", "starting_structure": "a calculated one from the Alexandria database"}, "values": {"has_imaginary_modes": false, "highest_frequency_cm-1": 302, "optical_frequencies_at_gamma_cm-1": [193, 193, 276], "frequencies_at_zone_boundary_cm-1": {"R": [129, 139, 142, 184, 282, 302], "X": [129, 151, 212, 233, 271, 288], "Z": [148, 148, 150, 150, 212, 256], "M": [192, 223, 240, 240, 293, 293], "A": [202, 240, 240, 257, 287, 287]}, "dispersion_cm-1": {"(ζ, 0, 0)": {"ζ = 0": [0, 0, 0, 193, 193, 276], "ζ = 1/8*": [20, 68, 122, 190, 222, 274], "ζ = 1/4": [58, 131, 180, 209, 253, 264], "ζ = 3/8*": [102, 166, 184, 246, 258, 272], "ζ = 1/2": [129, 151, 212, 233, 271, 288]}, "(ζ, ζ, 0)": {"ζ = 0": [0, 0, 0, 193, 193, 276], "ζ = 1/8*": [95, 110, 132, 217, 222, 272], "ζ = 1/4": [164, 185, 227, 235, 251, 252], "ζ = 3/8*": [191, 226, 232, 235, 276, 280], "ζ = 1/2": [192, 223, 240, 240, 293, 293]}, "(0, 0, ζ)": {"ζ = 0": [0, 0, 0, 193, 193, 276], "ζ = 1/8*": [37, 37, 70, 186, 186, 276], "ζ = 1/4*": [80, 80, 133, 174, 174, 275], "ζ = 3/8*": [122, 122, 163, 163, 186, 266], "ζ = 1/2": [148, 148, 150, 150, 212, 256]}}, "density_of_states": {"bin_width_cm-1": 20, "percent_of_modes": [0, 0, 0, 1, 1, 2, 5, 9, 10, 12, 11, 14, 11, 15, 8, 0]}, "mean_frequency_cm-1": 211, "mean_frequency_by_element_cm-1": {"Co": 211, "Ni": 211}, "debye_temperature_of_the_mean_frequency_K": 404, "widest_gap_cm-1": 0, "zero_point_energy_meV_per_atom": 39.2, "vibrational_free_energy_meV_per_atom": {"50 K": 39, "100 K": 37, "200 K": 25, "298 K": 2, "600 K": -111, "1000 K": -318}, "vibrational_entropy_J_per_K_mol_atoms": {"50 K": 1.1, "100 K": 6.2, "200 K": 18.0, "298 K": 26.7, "600 K": 43.3, "1000 K": 55.9}, "isochoric_heat_capacity_J_per_K_mol_atoms": {"50 K": 3.3, "100 K": 12.4, "200 K": 20.5, "298 K": 22.8, "600 K": 24.4, "1000 K": 24.7}, "isochoric_specific_heat_at_298_K_J_per_g_K": 0.388, "mean_on_site_force_constant_N_per_m": {"Co": 163, "Ni": 165}, "rms_displacement_along_one_axis_at_298_K_Å": {"Co": 0.065, "Ni": 0.066}, "rms_displacement_along_one_axis_at_0_K_Å": {"Co": 0.039, "Ni": 0.039}, "rms_displacement_by_axis_at_298_K_Å": {"Co": {"c": 0.059, "perpendicular to c": 0.068}, "Ni": {"c": 0.067, "perpendicular to c": 0.066}}}, "ground_state": {"method": "r²SCAN", "program": "dft", "energy_above_hull_meV_per_atom": 12, "magnetic_order": "ferromagnetic"}, "notes_on_the_results": {"notes": ["The zone's boundary is listed only where a wave doubles the cell. The softest mode there has 100% of its kinetic energy on Co, and moves the atoms mostly perpendicular to c. Co moves furthest.", "The spectrum has no gap wider than 6 cm⁻¹.", "The forces are those of its calculated ferromagnetic order at 0 K.", "The remaining notes are on the crystal's structure and ground state.", "The crystal lies 12 meV per atom above another structure of this formula, one from our own calculations in space group Pmma."]}, "run_times": {"this_property": ["r²SCAN single point (2 atoms, 11,200 k-points, spin-polarised): 35 s on 4 vCPUs (Intel Xeon).", "r²SCAN single point, 23 runs (spin-polarised): from 36 s (2 atoms, 11,200 k-points) to 12 min (16 atoms, 1,400 k-points) on 16 vCPUs, summing to 88 min.", "phonopy, phonon spectrum and thermal properties from given force constants (2 atoms): 2 s on 4 vCPUs (AMD EPYC).", "phonopy, phonon density of states from given force constants (2 atoms): 2 s on 4 vCPUs (AMD EPYC).", "phonopy, phonon dispersion from given force constants (2 atoms): 1 s on 4 vCPUs (AMD EPYC).", "Together these used 24 vCPU-hours."]}}